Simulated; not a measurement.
{"material": "amorphous SiO₂/largely crystalline HfO₂ with an oxide layer of 75% Th and 25% Al", "family": "dipole layers between amorphous silica and largely crystalline hafnia", "design": {"dopant": "Th", "codopant": "Al", "share": 25}, "added_cations_1e14_per_cm2": {"Al": 1.81, "Th": 5.44}, "method": "Learned potentials made this structure. NEP89 quenched the two films, and PET-MAD relaxed them, and then, with every mass set to 25 u, melted the middle of the stack at 5000 K, held it at 3200 K for 4.5 ps, cooled it to 1400 K in 9 ps and then to 100 K, and relaxed it. r²SCAN at 500 eV (PAW, Γ point, dipole correction) then relaxed it for up to 12 steps, towards 0.12 eV/Å. Atoms tagged 0 stayed where the potentials put them, and those tagged 2 moved as one body. The undoped stacks' and crystalline oxides' values were calculated beforehand in the DFT code, with the same PAW files. A threshold shift is the vacuum step of a blank, which is the same stack with a layer of HfO₂, less this stack's.", "check_against_measurements": "This method missed its check: for six elements, differences between mean shifts were 0.32 V off, where 0.25 was allowed and predicting no change gives 0.44. That supports a large change's direction, and not its size. The other quantities are unchecked. Measured with Al alone, in other stacks: +40 mV for each 10¹⁴/cm² (Suarez-Segovia et al., IEEE Electron Device Letters), and +0.12 V for 0.56 nm of its oxide (Zheng et al., IEEE Transactions on Electron Devices, 2022). No measured shift was compared for Th.", "limits": "There is no silicon channel, gate metal or fixed charge, and the layer was put at the interface by hand. The potentials have no explicit long-range electrostatics. PET-MAD's energies favour large dipoles more than r²SCAN's do, so it probably exaggerates differences between layers. The slab's free faces can set its gap. The melt's height is fixed by an assumed volume for each oxide, which the added thickness mostly repeats.", "note": "This is one small glass. Its step scatters from glass to glass by 0.6 to 1.2 V, depending on the layer, so only the mean of many is a prediction. A state's shares are as the DFT code divides it among the atoms, and another division would give other shares.", "zero_of_the_shifts": "The blank only adds HfO₂ to HfO₂, which should shift nothing, yet its vacuum step lies 0.26 ± 0.05 V from that of the stack with no layer, for an unknown cause. So the zero of these shifts is unsure by about that much, and those from the blank were mostly more negative than the measured ones. This layer's mean shift is negative from the blank and positive from the stack with no layer, so the calculation doesn't show which way it moves a threshold.", "threshold_shift_of_all_cells_V": {"mean": -0.252, "standard_error": 0.064, "cells": 127, "mean_from_the_stack_with_no_layer": 0.019}, "r2SCAN": {"vacuum_step_hafnia_less_silica_eV": 0.06, "slab_gap_eV": 3.688, "highest_filled_state_shares": {"Si": 0.0, "O": 0.96, "Hf": 0.04, "Th": 0.0, "Al": 0.0}, "lowest_empty_state_shares": {"Si": 0.04, "O": 0.44, "Hf": 0.13, "Th": 0.39, "Al": 0.01}, "threshold_shift_V": -1.022, "largest_force_left_eV_per_angstrom": 0.1, "dopants": {"Al": {"effective_coordination_number": 3.94, "oxygen_bond_angstrom": 1.757, "share_of_its_oxygens_on_Si": 0.17, "share_of_its_oxygens_on_Hf": 0.67}, "Th": {"effective_coordination_number": 5.06, "oxygen_bond_angstrom": 2.315, "share_of_its_oxygens_on_Si": 0.33, "share_of_its_oxygens_on_Hf": 0.54}}, "Si_O_Si_bridges": 42, "oxygens_on_one_Si": 12, "O_O_bonds": 0}, "structure_from_the_learned_potentials": {"cell_angstrom": [10.5, 10.5, 29.0], "elements": "Si O Si O O Si Si O Si O O O O Si O Si O O O O Si O Si O O Si Si Si O O O O Si O O Si O O O Si O O O Si O Si O O O O O O O Si Si O O O O O O O Si Si Si O Si O O Si O O Hf Hf Hf Hf Hf O O O Hf Hf O Hf Hf O O O O O O Hf O O O O O O Hf Hf O Hf O O O O O O Hf O O O Hf O Hf O Hf Hf O O O O O Hf O Hf O O O O O Hf Hf O Hf Hf O O O O O O O O Th O Al O O Th O O O Al O O O O O Th O O O Th O Th Th", "tags": "11110010100100000000010111100001010100101010001010110011000111111111001122212222211122112112121211111212111212122212112122121212122112212111212211111111111111111111111", "positions_angstrom": [[7.107, 4.734, 8.976], [5.522, 2.796, 12.066], [1.141, 2.645, 11.767], [10.002, 7.826, 12.152], [0.617, 8.298, 5.573], [5.634, 7.336, 8.253], [5.553, 4.328, 11.554], [6.863, 6.361, 8.703], [10.012, 9.46, 11.796], [8.092, 10.269, 7.649], [0.619, 5.64, 5.708], [4.861, 7.944, 9.57], [3.835, 1.949, 5.082], [0.667, 4.243, 6.538], [4.625, 6.351, 7.427], [8.202, 0.136, 6.054], [4.425, 3.103, 7.324], [7.179, 9.641, 5.242], [0.771, 4.534, 8.137], [8.822, 2.155, 8.283], [4.677, 1.736, 8.162], [5.817, 4.371, 9.923], [8.435, 2.931, 6.916], [1.832, 0.659, 9.484], [6.53, 5.257, 12.473], [2.638, 5.277, 11.231], [3.088, 1.002, 10.424], [1.352, 7.004, 6.169], [7.817, 1.752, 5.932], [5.42, 7.312, 5.081], [9.778, 3.491, 6.216], [0.739, 9.977, 12.71], [3.579, 0.453, 5.725], [8.253, 2.764, 12.244], [2.006, 3.444, 6.106], [3.738, 8.6, 10.568], [9.753, 10.49, 5.574], [1.272, 7.04, 7.802], [3.787, 8.071, 12.11], [5.799, 8.831, 5.647], [2.237, 8.635, 9.818], [2.869, 7.014, 5.62], [2.376, 1.515, 11.809], [7.788, 0.97, 8.697], [6.238, 1.427, 8.486], [0.658, 9.84, 6.07], [8.314, 4.059, 9.91], [2.009, 0.063, 5.516], [0.073, 6.302, 10.027], [0.725, 9.852, 7.679], [7.997, 1.201, 10.317], [4.027, 10.222, 10.737], [3.978, 0.544, 7.303], [3.627, 3.347, 5.928], [0.081, 6.382, 11.657], [10.28, 9.62, 10.185], [5.976, 8.555, 7.24], [4.214, 4.76, 5.329], [7.401, 4.099, 7.439], [1.656, 6.218, 12.132], [8.663, 9.97, 12.568], [3.987, 2.033, 9.598], [6.464, 2.12, 16.227], [1.193, 5.899, 8.931], [8.777, 2.684, 10.708], [4.112, 5.13, 11.886], [1.131, 9.728, 9.252], [9.7, 5.222, 12.278], [4.566, 9.791, 5.164], [4.319, 6.324, 5.824], [10.364, 2.358, 10.805], [2.634, 5.815, 9.696], [6.872, 4.388, 22.387], [9.459, 2.634, 23.486], [4.209, 9.637, 23.478], [1.695, 6.14, 19.285], [9.461, 9.634, 23.483], [8.312, 0.888, 23.911], [5.463, 6.135, 21.903], [2.741, 6.136, 22.098], [1.625, 4.388, 22.39], [3.618, 4.24, 16.847], [5.249, 3.114, 16.548], [7.682, 6.282, 16.37], [9.458, 6.133, 23.485], [5.503, 4.39, 23.862], [8.679, 7.949, 17.05], [9.917, 9.589, 19.274], [0.253, 7.889, 23.852], [1.759, 5.001, 17.55], [8.841, 4.622, 16.419], [1.626, 7.888, 22.382], [6.894, 0.906, 20.303], [8.311, 4.388, 23.914], [6.01, 0.576, 15.917], [0.252, 4.383, 23.86], [1.252, 8.743, 15.024], [1.877, 0.948, 20.194], [9.231, 0.608, 18.082], [10.332, 4.116, 17.602], [6.657, 7.931, 15.265], [6.874, 7.882, 22.384], [1.958, 4.322, 20.204], [2.738, 2.639, 22.102], [7.501, 9.854, 18.52], [4.643, 1.322, 19.449], [3.801, 6.546, 19.0], [0.214, 2.63, 21.904], [3.013, 2.561, 19.786], [7.993, 6.133, 22.092], [6.489, 5.337, 15.055], [5.46, 2.645, 21.902], [6.876, 0.887, 22.384], [2.738, 9.638, 22.09], [5.562, 9.829, 19.654], [5.502, 0.889, 23.851], [6.926, 9.461, 16.587], [3.677, 7.896, 17.332], [8.312, 7.88, 23.911], [10.145, 5.879, 18.837], [7.988, 2.639, 22.097], [3.062, 7.891, 23.909], [2.655, 2.479, 17.81], [4.209, 2.639, 23.488], [9.821, 2.471, 18.53], [1.623, 0.887, 22.384], [4.598, 3.982, 19.123], [3.062, 0.886, 23.909], [6.84, 4.368, 20.263], [0.211, 9.638, 21.898], [5.503, 7.888, 23.855], [1.576, 9.6, 19.274], [6.241, 2.597, 19.442], [3.062, 4.39, 23.919], [4.21, 6.138, 23.488], [5.594, 5.909, 19.72], [5.461, 9.633, 21.895], [2.276, 1.226, 15.156], [6.985, 6.208, 18.28], [1.772, 7.954, 17.85], [0.218, 6.132, 21.905], [7.257, 2.484, 14.823], [0.252, 0.882, 23.858], [7.985, 9.634, 22.102], [4.98, 6.71, 14.195], [8.784, 10.446, 16.201], [1.605, 1.512, 16.787], [0.721, 2.923, 13.281], [5.47, 8.753, 17.775], [9.748, 8.694, 14.765], [3.589, 9.399, 19.112], [0.808, 0.233, 17.605], [9.004, 6.603, 14.711], [1.689, 2.889, 14.7], [1.923, 3.855, 11.075], [2.948, 4.029, 15.023], [1.346, 7.861, 20.306], [6.535, 7.881, 20.237], [3.889, 8.398, 15.265], [6.686, 1.09, 12.907], [0.591, 2.863, 16.116], [7.269, 2.069, 17.698], [4.272, 6.123, 16.385], [2.812, 9.882, 13.767], [4.932, 0.08, 13.371], [8.34, 4.472, 13.811], [8.778, 7.718, 19.317]]}, "structure_after_r2SCAN": {"cell_angstrom": [10.5, 10.5, 29.0], "elements": "Si O Si O O Si Si O Si O O O O Si O Si O O O O Si O Si O O Si Si Si O O O O Si O O Si O O O Si O O O Si O Si O O O O O O O Si Si O O O O O O O Si Si Si O Si O O Si O O Hf Hf Hf Hf Hf O O O Hf Hf O Hf Hf O O O O O O Hf O O O O O O Hf Hf O Hf O O O O O O Hf O O O Hf O Hf O Hf Hf O O O O O Hf O Hf O O O O O Hf Hf O Hf Hf O O O O O O O O Th O Al O O Th O O O Al O O O O O Th O O O Th O Th Th", "tags": "11110010100100000000010111100001010100101010001010110011000111111111001122212222211122112112121211111212111212122212112122121212122112212111212211111111111111111111111", "positions_angstrom": [[7.081, 4.726, 8.962], [5.547, 2.725, 11.989], [1.106, 2.657, 11.643], [10.053, 7.815, 12.116], [0.617, 8.298, 5.573], [5.634, 7.336, 8.253], [5.548, 4.246, 11.479], [6.863, 6.361, 8.703], [10.002, 9.443, 11.742], [8.092, 10.269, 7.649], [0.619, 5.64, 5.708], [4.856, 7.966, 9.54], [3.835, 1.949, 5.082], [0.667, 4.243, 6.538], [4.625, 6.351, 7.427], [8.202, 0.136, 6.054], [4.425, 3.103, 7.324], [7.179, 9.641, 5.242], [0.771, 4.534, 8.137], [8.822, 2.155, 8.283], [4.677, 1.736, 8.162], [5.76, 4.33, 9.837], [8.435, 2.931, 6.916], [1.78, 0.656, 9.487], [6.538, 5.211, 12.329], [2.636, 5.238, 11.17], [3.054, 1.001, 10.397], [1.352, 7.004, 6.169], [7.817, 1.752, 5.932], [5.42, 7.312, 5.081], [9.778, 3.491, 6.216], [0.761, 10.029, 12.539], [3.579, 0.453, 5.725], [8.303, 2.699, 12.206], [2.006, 3.444, 6.106], [3.687, 8.578, 10.507], [9.753, 10.49, 5.574], [1.272, 7.04, 7.802], [3.736, 8.002, 12.015], [5.799, 8.831, 5.647], [2.192, 8.616, 9.773], [2.869, 7.014, 5.62], [2.376, 1.573, 11.767], [7.788, 0.97, 8.697], [6.238, 1.427, 8.486], [0.658, 9.84, 6.07], [8.266, 4.038, 9.902], [2.009, 0.063, 5.516], [0.087, 6.337, 9.982], [0.725, 9.852, 7.679], [7.995, 1.163, 10.302], [3.953, 10.196, 10.692], [3.978, 0.544, 7.303], [3.627, 3.347, 5.928], [0.095, 6.369, 11.608], [10.206, 9.579, 10.118], [5.976, 8.555, 7.24], [4.214, 4.76, 5.329], [7.401, 4.099, 7.439], [1.657, 6.15, 12.099], [8.647, 9.896, 12.533], [3.965, 2.021, 9.578], [6.426, 2.112, 16.05], [1.208, 5.899, 8.917], [8.766, 2.659, 10.662], [4.096, 5.032, 11.825], [1.087, 9.721, 9.248], [9.687, 5.2, 12.14], [4.566, 9.791, 5.164], [4.319, 6.324, 5.824], [10.352, 2.337, 10.67], [2.662, 5.835, 9.658], [6.806, 4.37, 22.102], [9.394, 2.616, 23.201], [4.143, 9.619, 23.194], [1.646, 6.135, 19.035], [9.396, 9.616, 23.198], [8.247, 0.87, 23.626], [5.397, 6.117, 21.618], [2.676, 6.118, 21.814], [1.56, 4.369, 22.105], [3.578, 4.241, 16.648], [5.199, 3.083, 16.359], [7.698, 6.266, 16.196], [9.393, 6.115, 23.2], [5.438, 4.372, 23.577], [8.676, 7.952, 16.869], [9.844, 9.6, 19.014], [0.187, 7.871, 23.567], [1.723, 5.009, 17.303], [8.804, 4.577, 16.257], [1.56, 7.87, 22.097], [6.831, 0.882, 20.029], [8.246, 4.369, 23.629], [5.969, 0.582, 15.655], [0.186, 4.365, 23.575], [1.338, 8.744, 14.844], [1.807, 0.915, 19.915], [9.13, 0.603, 17.84], [10.312, 4.091, 17.411], [6.741, 7.908, 15.018], [6.809, 7.864, 22.099], [1.87, 4.299, 19.93], [2.673, 2.621, 21.817], [7.417, 9.844, 18.261], [4.565, 1.294, 19.207], [3.737, 6.538, 18.758], [0.148, 2.611, 21.619], [2.931, 2.535, 19.532], [7.928, 6.115, 21.807], [6.51, 5.316, 14.902], [5.394, 2.627, 21.618], [6.81, 0.869, 22.099], [2.673, 9.62, 21.806], [5.501, 9.81, 19.372], [5.436, 0.871, 23.566], [6.849, 9.434, 16.335], [3.607, 7.889, 17.086], [8.247, 7.862, 23.626], [10.097, 5.863, 18.594], [7.922, 2.621, 21.812], [2.996, 7.873, 23.624], [2.57, 2.476, 17.57], [4.144, 2.621, 23.204], [9.806, 2.431, 18.293], [1.557, 0.869, 22.1], [4.514, 3.975, 18.872], [2.996, 0.868, 23.625], [6.765, 4.356, 19.998], [0.145, 9.62, 21.613], [5.437, 7.87, 23.57], [1.491, 9.589, 18.977], [6.148, 2.581, 19.228], [2.996, 4.372, 23.634], [4.145, 6.12, 23.203], [5.534, 5.907, 19.459], [5.396, 9.615, 21.611], [2.264, 1.246, 14.946], [6.972, 6.199, 18.074], [1.692, 7.919, 17.589], [0.152, 6.114, 21.62], [7.276, 2.5, 14.705], [0.187, 0.864, 23.573], [7.919, 9.616, 21.817], [4.989, 6.65, 14.02], [8.697, 10.427, 15.95], [1.524, 1.512, 16.547], [0.652, 2.985, 13.133], [5.431, 8.689, 17.521], [9.8, 8.636, 14.709], [3.516, 9.404, 18.758], [0.719, 0.202, 17.301], [9.078, 6.541, 14.592], [1.696, 2.906, 14.496], [1.876, 3.854, 10.909], [2.959, 4.035, 14.801], [1.262, 7.863, 20.027], [6.478, 7.867, 19.972], [3.957, 8.392, 15.062], [6.743, 1.007, 12.885], [0.556, 2.886, 15.876], [7.23, 2.028, 17.502], [4.25, 6.103, 16.178], [2.851, 9.878, 13.618], [4.995, -0.065, 13.169], [8.386, 4.432, 13.715], [8.757, 7.698, 19.13]]}, "run_times": ["melt and quench of 2 cells with the learned potential PET-MAD, 64 runs (167 atoms): 3,600 to 5,682 s each on 4 vCPUs (AMD EPYC).", "r²SCAN relaxation, 127 runs (167 atoms): 162 to 1,112 s each on 16 vCPUs (AMD EPYC, Intel Xeon).", "HSE06 single point, 4 runs (167 atoms): 688 to 862 s each on 16 vCPUs (AMD EPYC, Intel Xeon)."]}